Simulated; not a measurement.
{"material": "amorphous SiO₂/largely crystalline HfO₂ with an oxide layer of 75% Dy and 25% Y", "family": "dipole layers between amorphous silica and largely crystalline hafnia", "design": {"dopant": "Y", "codopant": "Dy", "share": 75}, "added_cations_1e14_per_cm2": {"Dy": 5.44, "Y": 1.81}, "method": "Learned potentials made this structure. NEP89 quenched the two films, and PET-MAD relaxed them, and then, with every mass set to 25 u, melted the middle of the stack at 5000 K, held it at 3200 K for 4.5 ps, cooled it to 1400 K in 9 ps and then to 100 K, and relaxed it. r²SCAN in our DFT code at 500 eV (PAW, Γ point, dipole correction) then relaxed it for up to 12 steps, towards 0.12 eV/Å. Atoms tagged 0 stayed where the potentials put them, and those tagged 2 moved as one body. The undoped stacks' and crystalline oxides' values were calculated beforehand in our DFT code, with the same PAW files. A threshold shift is the vacuum step of a blank, which is the same stack with a layer of HfO₂, less this stack's. The learned potential is poor for open 4f shells, so it melted Y in place of Dy, and only the DFT relaxation tells the two apart. There Dy is trivalent, with its 4f electrons held in the core, so their levels are left out of the gap.", "check_against_measurements": "This method missed its check: for six elements, differences between mean shifts were 0.32 V off, where 0.25 was allowed and predicting no change gives 0.44. That supports a large change's direction, and not its size. The other quantities are unchecked. Measured with Dy alone, in other stacks: about −0.25 V from a 1 nm cap, of which an unknown share reached the interface (Van Elshocht et al., Journal of Vacuum Science and Technology B 27, 209, 2009). Measured with Y alone, in other stacks: −0.14 V for 0.1 nm of its oxide, and −0.22 V for 0.7 nm (Zheng et al., IEEE Transactions on Electron Devices, 2022).", "limits": "There is no silicon channel, gate metal or fixed charge, and the layer was put at the interface by hand. The potentials have no explicit long-range electrostatics. PET-MAD's energies favour large dipoles more than r²SCAN's do, so it probably exaggerates differences between layers. The slab's free faces can set its gap. The melt's height is fixed by an assumed volume for each oxide, which the added thickness mostly repeats.", "note": "This is one small glass. Its step scatters from glass to glass by 0.6 to 1.2 V, depending on the layer, so only the mean of many is a prediction. A state's shares are as our DFT code divides it among the atoms, and another division would give other shares.", "caution": "Some of these results are doubtful; see the notes after them.", "zero_of_the_shifts": "The blank only adds HfO₂ to HfO₂, which should shift nothing, yet its vacuum step lies 0.26 ± 0.05 V from that of the stack with no layer, for an unknown cause. So the zero of these shifts is unsure by about that much, and those from the blank were mostly more negative than the measured ones.", "threshold_shift_of_all_cells_V": {"mean": -0.321, "standard_error": 0.068, "cells": 128, "mean_from_the_stack_with_no_layer": -0.056}, "r2SCAN": {"vacuum_step_hafnia_less_silica_eV": 0.025, "slab_gap_eV": 3.912, "highest_filled_state_shares": {"O": 0.95, "Si": 0.0, "Hf": 0.04, "Dy": 0.0, "Y": 0.0}, "lowest_empty_state_shares": {"O": 0.69, "Si": 0.15, "Hf": 0.03, "Dy": 0.12, "Y": 0.01}, "threshold_shift_V": -1.255, "largest_force_left_eV_per_angstrom": 0.118, "dopants": {"Dy": {"effective_coordination_number": 4.9, "oxygen_bond_angstrom": 2.215, "share_of_its_oxygens_on_Si": 0.35, "share_of_its_oxygens_on_Hf": 0.57}, "Y": {"effective_coordination_number": 5.71, "oxygen_bond_angstrom": 2.284, "share_of_its_oxygens_on_Si": 0.15, "share_of_its_oxygens_on_Hf": 0.69}}, "Si_O_Si_bridges": 44, "oxygens_on_one_Si": 8, "O_O_bonds": 0}, "structure_from_the_learned_potentials": {"cell_angstrom": [10.5, 10.5, 29.0], "elements": "O Si O O Si Si O O O O O Si O Si O Si O O Si O O O O Si Si O Si O Si O Si O O O Si Si O O Si O O O Si O Si O Si Si Si O O O Si Si O O O Si O O O O O O O Si O O O O O O O O O Hf Hf O O O O O O O O Hf O O O O O O O Hf O O O O O O Hf Hf O O O O Hf O Hf Hf O O O Hf Hf O O O O Hf O O O Hf O Hf O O O Hf Hf Hf O Hf O Hf O Hf Hf Hf Hf O O Hf Dy Y O O O Dy O Dy O O Y O Dy O O Dy O O Dy O", "tags": "10000011001001100010110110111100101010111001000100110000111000100000101021221112222212211222121221111221111112211112122111212222222222111122111111111111111111111111", "positions_angstrom": [[8.255, 9.876, 9.606], [5.124, 1.172, 6.202], [5.323, 3.706, 8.54], [8.865, 1.651, 5.905], [7.66, 2.62, 6.424], [10.136, 1.412, 6.875], [7.716, 6.19, 14.111], [3.554, 0.288, 10.599], [8.237, 4.099, 6.171], [4.528, 6.225, 8.546], [10.011, 9.176, 12.029], [8.641, 9.618, 8.032], [7.549, 8.554, 5.18], [3.115, 0.841, 12.106], [3.021, 2.447, 11.869], [0.167, 6.698, 8.566], [8.772, 8.165, 7.33], [3.753, 8.69, 9.007], [2.795, 9.929, 9.434], [9.89, 0.076, 7.753], [9.394, 4.272, 9.989], [4.06, 0.499, 13.364], [0.75, 8.021, 7.77], [8.546, 9.494, 12.604], [1.124, 9.208, 11.848], [2.434, 0.303, 8.066], [6.656, 7.303, 11.217], [10.177, 5.293, 14.908], [2.278, 3.602, 10.999], [3.34, 4.344, 9.957], [5.025, 7.752, 8.59], [9.002, 6.321, 5.361], [6.515, 1.567, 10.138], [10.246, 2.674, 7.904], [8.894, 5.156, 13.848], [6.013, 2.256, 8.737], [1.659, 0.142, 12.424], [3.163, 4.462, 7.143], [10.122, 2.913, 9.527], [1.857, 4.793, 11.957], [7.483, 8.393, 12.108], [3.552, 1.296, 5.822], [1.809, 5.321, 6.84], [1.777, 7.947, 12.649], [9.44, 5.14, 6.39], [1.423, 5.681, 8.393], [2.34, 0.419, 6.456], [9.21, 5.65, 10.823], [8.935, 7.883, 5.721], [7.305, 10.165, 7.307], [1.525, 9.242, 10.238], [7.666, 6.126, 10.736], [4.047, 4.688, 8.535], [1.264, 8.144, 6.221], [5.156, 1.198, 7.84], [0.493, 4.634, 6.12], [6.096, 7.923, 9.798], [7.961, 0.796, 10.378], [9.251, 1.722, 10.181], [9.471, 5.82, 7.867], [0.996, 1.225, 6.05], [10.416, 8.448, 5.317], [8.568, 9.938, 14.153], [2.024, 6.709, 5.974], [6.22, 2.295, 5.712], [6.49, 9.203, 6.259], [7.465, 2.416, 8.028], [5.609, 8.139, 7.115], [10.185, 6.801, 10.109], [2.268, 9.375, 5.933], [1.12, 2.877, 10.123], [5.518, 10.246, 5.524], [4.445, 5.105, 23.77], [2.818, 3.417, 18.062], [6.93, 10.353, 22.002], [8.404, 3.354, 23.389], [9.45, 6.82, 19.663], [5.608, 8.609, 20.219], [2.283, 5.57, 16.657], [1.68, 3.35, 22.003], [4.447, 8.602, 23.766], [6.927, 3.355, 22.007], [9.652, 3.362, 21.802], [4.448, 1.604, 23.767], [3.346, 2.029, 15.923], [5.815, 5.105, 22.297], [4.405, 10.356, 21.81], [8.103, 3.651, 17.681], [8.3, 1.58, 19.445], [1.68, 6.85, 22.006], [2.005, 1.598, 23.817], [9.7, 1.606, 23.755], [8.09, 6.891, 18.05], [0.566, 5.101, 22.288], [8.385, 9.929, 17.785], [7.259, 8.605, 23.818], [2.004, 5.098, 23.818], [0.193, 1.635, 20.229], [3.077, 1.341, 19.317], [5.467, 1.615, 20.175], [2.064, 1.521, 17.393], [0.569, 8.6, 22.286], [4.401, 6.856, 21.811], [5.594, 5.071, 20.062], [0.577, 1.615, 16.025], [8.301, 5.08, 19.796], [4.283, 0.102, 15.369], [5.687, 10.225, 18.155], [6.983, 8.58, 18.55], [0.57, 1.6, 22.285], [7.26, 1.603, 23.817], [3.171, 8.517, 19.251], [3.091, 5.295, 19.687], [9.568, 10.443, 19.664], [4.219, 3.231, 19.634], [2.005, 8.602, 23.817], [0.22, 3.499, 18.083], [6.929, 6.853, 22.007], [1.682, 10.351, 22.0], [1.515, 5.024, 18.481], [5.092, 8.823, 15.204], [5.436, 3.377, 18.05], [9.698, 5.106, 23.763], [9.388, 3.306, 19.644], [9.7, 8.602, 23.758], [8.406, 6.852, 23.39], [4.4, 3.359, 21.812], [9.652, 6.855, 21.801], [7.258, 5.103, 23.82], [3.15, 3.35, 23.396], [8.406, 10.352, 23.387], [5.817, 1.603, 22.295], [9.656, 10.354, 21.801], [3.152, 10.35, 23.393], [0.385, 8.696, 20.032], [6.786, 5.169, 18.203], [0.5, 10.476, 18.122], [4.348, 6.875, 19.749], [3.152, 6.85, 23.396], [5.818, 8.604, 22.295], [4.38, 10.371, 19.65], [8.33, 8.61, 20.014], [0.304, 5.081, 20.186], [1.476, 8.715, 18.126], [5.703, 6.82, 14.645], [6.944, 1.573, 17.667], [7.922, 0.434, 11.978], [2.912, 10.182, 17.012], [5.898, 1.227, 15.553], [9.674, 3.329, 16.105], [5.42, 6.814, 12.138], [3.994, 4.127, 16.265], [0.535, 6.844, 18.296], [0.834, 8.478, 16.156], [1.428, 6.693, 15.031], [5.572, 7.001, 18.218], [9.836, 10.269, 16.088], [8.447, 3.564, 14.067], [8.451, 1.525, 15.979], [3.236, 6.388, 12.146], [3.54, 6.034, 14.231], [5.851, 5.274, 16.262], [7.456, 1.526, 14.135], [9.571, 5.417, 12.366]]}, "structure_after_r2SCAN": {"cell_angstrom": [10.5, 10.5, 29.0], "elements": "O Si O O Si Si O O O O O Si O Si O Si O O Si O O O O Si Si O Si O Si O Si O O O Si Si O O Si O O O Si O Si O Si Si Si O O O Si Si O O O Si O O O O O O O Si O O O O O O O O O Hf Hf O O O O O O O O Hf O O O O O O O Hf O O O O O O Hf Hf O O O O Hf O Hf Hf O O O Hf Hf O O O O Hf O O O Hf O Hf O O O Hf Hf Hf O Hf O Hf O Hf Hf Hf Hf O O Hf Dy Y O O O Dy O Dy O O Y O Dy O O Dy O O Dy O", "tags": "10000011001001100010110110111100101010111001000100110000111000100000101021221112222212211222121221111221111112211112122111212222222222111122111111111111111111111111", "positions_angstrom": [[8.261, 9.884, 9.589], [5.124, 1.172, 6.202], [5.323, 3.706, 8.54], [8.865, 1.651, 5.905], [7.66, 2.62, 6.424], [10.136, 1.412, 6.875], [7.677, 6.4, 13.831], [3.562, 0.286, 10.575], [8.237, 4.099, 6.171], [4.528, 6.225, 8.546], [9.992, 9.218, 11.99], [8.641, 9.618, 8.032], [7.549, 8.554, 5.18], [3.139, 0.822, 12.099], [3.069, 2.44, 11.862], [0.167, 6.698, 8.566], [8.772, 8.165, 7.33], [3.753, 8.69, 9.007], [2.795, 9.936, 9.425], [9.89, 0.076, 7.753], [9.472, 4.291, 9.964], [4.094, 0.425, 13.305], [0.75, 8.021, 7.77], [8.492, 9.485, 12.516], [1.098, 9.246, 11.78], [2.434, 0.303, 8.066], [6.671, 7.276, 11.099], [10.058, 5.444, 14.763], [2.285, 3.572, 11.005], [3.331, 4.361, 9.956], [5.025, 7.752, 8.59], [9.002, 6.321, 5.361], [6.51, 1.577, 10.127], [10.246, 2.674, 7.904], [8.817, 5.32, 13.676], [6.013, 2.256, 8.737], [1.652, 0.163, 12.366], [3.163, 4.462, 7.143], [10.159, 2.91, 9.525], [1.829, 4.766, 11.933], [7.478, 8.398, 11.933], [3.552, 1.296, 5.822], [1.809, 5.321, 6.84], [1.756, 7.951, 12.509], [9.44, 5.14, 6.39], [1.423, 5.681, 8.393], [2.34, 0.419, 6.456], [9.217, 5.684, 10.747], [8.935, 7.883, 5.721], [7.305, 10.165, 7.307], [1.49, 9.283, 10.174], [7.657, 6.076, 10.611], [4.047, 4.688, 8.535], [1.264, 8.144, 6.221], [5.156, 1.198, 7.84], [0.493, 4.634, 6.12], [6.164, 7.949, 9.694], [7.961, 0.809, 10.33], [9.244, 1.745, 10.156], [9.471, 5.82, 7.867], [0.996, 1.225, 6.05], [10.416, 8.448, 5.317], [8.406, 9.896, 14.046], [2.024, 6.709, 5.974], [6.22, 2.295, 5.712], [6.49, 9.203, 6.259], [7.465, 2.416, 8.028], [5.609, 8.139, 7.115], [10.17, 6.866, 10.074], [2.268, 9.375, 5.933], [1.156, 2.819, 10.11], [5.518, 10.246, 5.524], [4.404, 5.251, 23.246], [2.807, 3.563, 17.631], [6.888, 10.5, 21.479], [8.363, 3.5, 22.865], [9.39, 6.971, 19.151], [5.568, 8.799, 19.655], [2.308, 5.665, 16.225], [1.638, 3.497, 21.48], [4.406, 8.749, 23.243], [6.885, 3.501, 21.483], [9.61, 3.508, 21.278], [4.406, 1.75, 23.243], [3.289, 2.045, 15.658], [5.773, 5.251, 21.773], [4.363, 10.502, 21.286], [8.127, 3.774, 17.285], [8.248, 1.743, 19.064], [1.638, 6.997, 21.482], [1.964, 1.745, 23.293], [9.658, 1.752, 23.232], [8.04, 7.05, 17.526], [0.525, 5.247, 21.765], [8.292, 10.131, 17.364], [7.218, 8.751, 23.294], [1.963, 5.244, 23.295], [0.163, 1.776, 19.705], [3.0, 1.558, 19.0], [5.449, 1.708, 19.607], [1.935, 1.708, 17.097], [0.528, 8.746, 21.762], [4.36, 7.002, 21.287], [5.567, 5.226, 19.563], [0.572, 1.697, 15.577], [8.254, 5.253, 19.319], [4.38, 0.172, 15.39], [5.53, 10.392, 17.507], [6.917, 8.72, 18.012], [0.528, 1.746, 21.762], [7.219, 1.749, 23.293], [3.088, 8.597, 18.89], [3.047, 5.457, 19.224], [9.472, 10.596, 19.195], [4.196, 3.35, 19.17], [1.964, 8.748, 23.293], [0.282, 3.527, 17.633], [6.887, 7.0, 21.483], [1.641, 10.497, 21.477], [1.501, 5.151, 18.025], [5.158, 8.901, 15.078], [5.417, 3.521, 17.592], [9.657, 5.252, 23.239], [9.364, 3.456, 19.168], [9.658, 8.748, 23.234], [8.364, 6.998, 22.866], [4.358, 3.505, 21.288], [9.611, 7.001, 21.278], [7.216, 5.25, 23.296], [3.109, 3.496, 22.872], [8.364, 10.498, 22.863], [5.775, 1.749, 21.772], [9.614, 10.5, 21.278], [3.11, 10.496, 22.869], [0.307, 8.815, 19.546], [6.753, 5.298, 17.75], [0.422, 10.608, 17.695], [4.32, 7.008, 19.248], [3.11, 6.996, 22.872], [5.776, 8.75, 21.771], [4.244, 10.496, 19.076], [8.254, 8.733, 19.497], [0.245, 5.211, 19.666], [1.428, 8.85, 17.748], [5.652, 6.932, 14.395], [6.906, 1.752, 17.317], [7.907, 0.438, 11.903], [2.914, 10.319, 16.952], [5.854, 1.512, 15.253], [9.687, 3.403, 15.716], [5.398, 6.789, 11.944], [3.979, 4.168, 15.804], [0.495, 6.964, 17.792], [0.889, 8.66, 15.739], [1.35, 6.807, 14.707], [5.52, 7.121, 17.686], [9.817, 10.39, 15.713], [8.342, 3.736, 13.775], [8.444, 1.65, 15.606], [3.212, 6.401, 11.911], [3.557, 6.084, 13.934], [5.854, 5.302, 15.819], [7.379, 1.692, 13.852], [9.626, 5.576, 12.271]]}, "notes_on_the_results": {"known_limit": "Where our DFT code holds a lanthanide's 4f shell in the core, it uses pslibrary's PAW files with an added f projector. That projector was set by agreement with VASP, so a repeat in VASP isn't wholly independent. "}, "run_times": ["melt and quench of 2 cells with the learned potential PET-MAD, 64 runs (164 atoms): 2,912 to 4,964 s each on 4 vCPUs (AMD EPYC, Intel Xeon).", "r²SCAN relaxation in our DFT code, 128 runs (164 atoms): 131 to 1,145 s each on 16 vCPUs (AMD EPYC, Intel Xeon).", "HSE06 single point in our DFT code, 4 runs (164 atoms): 548 to 1,209 s each on 16 vCPUs (AMD EPYC, Intel Xeon)."]}